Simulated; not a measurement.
{"formula": "RhAuBi4", "space_group": "P4/mmm", "property": "optical response and colour of a metal", "method": {"name": "r²SCAN+rVV10", "program": "dft", "known_error": "In our tests on 21 metals, its reflectance near 633 nm missed the measured one by 4 percentage points in the median, but by 19 to 28 in copper, TiN and AuAl₂, and in an earlier test by 38 in VN."}, "notes": ["The spectrum is that of independent particles, without local fields or spin–orbit coupling. The free electrons' damping isn't calculated, but taken as 0.1 eV. The transitions between bands are smeared by 0.1 eV, and their lifetimes, which would smooth peaks and dips, are left out.", "A reflectance is a flat surface's at normal incidence, and the colour is that of its mirror reflection in daylight. They and ε are means over polarisations. The film is free-standing and has that mean ε, and the sunlight is AM1.5G. The sphere is far smaller than the wavelength, and a value for a range is a mean over photon energy. The dip is the lowest clear local minimum from 390 to 750 nm, and its place is only rough.", "The lowest plasmon is taken as the first energy at which ε₁ rises through zero with an ε₂ under 2, or under 5 if that zero is sharp. The strongest peak of energy loss can lie far higher. Over 8 eV ε₁ often grazes zero, so the plasmon can be many eV wide, and another zero could have counted. Its energy hasn't been tested against measurement."], "values": {"unscreened_plasma_energy_of_free_electrons_eV": 5.31, "least_unscreened_plasma_energy_over_polarisations_eV": 5.25, "polarisation_of_plasmon_and_onset": "none, as they are those of the mean ε", "lowest_plasmon_eV": 13.87, "interband_onset_eV": null, "reflectance_percent": {"450 nm": 62, "550 nm": 57, "633 nm": 61, "650 nm": 60}, "permittivity_at_633_nm": {"ε1": -4.8, "ε2": 26}, "dip_in_reflectance": {"wavelength_nm": 520, "reflectance_percent": 56}, "interband_ε2": {"0.5 eV": 87, "0.75 eV": 70, "1 eV": 30, "1.25 eV": 28, "1.5 eV": 23, "2 eV": 24, "3 eV": 15, "5 eV": 6.9}, "plasmonic_quality_−ε1/ε2_at_633_nm": 0.19, "colour_CIELAB": {"L*": 81, "a*": 4, "b*": -2, "C*": 4}, "sunlight_absorbed_by_an_opaque_piece_percent": 35, "daylight_through_a_10_nm_film_percent": 20, "width_of_hyperbolic_range_eV": 0.0, "absorption_of_a_small_sphere_in_water_um2_per_um3": {"400 to 700 nm": 13, "700 to 1350 nm": 4.9}, "mean_interband_ε2_from_800_to_2500_nm": 44}, "structure": {"cell": {"a": 4.793, "c": 6.881}, "sites": [["Rh", "1a", 0, 0, 0], ["Au", "1d", 0.5, 0.5, 0.5], ["Bi", "4i", 0, 0.5, 0.2361]], "relaxed_in": "r²SCAN+rVV10", "starting_structure": "a calculated one from the Alexandria database"}, "ground_state": {"method": "r²SCAN+rVV10", "program": "dft", "energy_above_hull_meV_per_atom": 30, "magnetic_order": "none"}, "notes_on_the_results": {"notes": ["The free electrons' plasma energy is 5.31 eV (5.3 across c and 5.2 along c). With the transitions between bands, the lowest plasmon lies at 13.87 eV, where the mean ε₁ rises through zero and ε₂, with the free electrons' part, is 0.96.", "The mean ε₂ of the transitions between bands is already over 1 at 0.3 eV, the lowest energy that is looked at, so no onset is given. A clear window, in which it stays under 1 just above the plasmon, is looked for only where the plasmon lies under 5 eV.", "The absorption of a small sphere of it in water has no strong, clear peak between 0.5 and 5 eV, but rises to 71 μm² per μm³ by 5 eV. The sphere's plasmon needs ε₁ near −3.5 and a small ε₂.", "From 2.37 eV to 2.44 eV, ε₁ is negative for one polarisation and positive for another. But to count as hyperbolic it has to be larger in size than ε₂ in both, and no such range is 0.05 eV wide. Within that stretch it comes nearest at 2.40 eV, where ε is 0.30 + 23i across c and −5.6 + 15i along c."]}, "run_times": {"this_property": ["r²SCAN+rVV10 single point with independent-particle optics (6 atoms, 392 k-points, 196-point k-mesh for the optics, 99 bands, k·p interpolation between the k-points): 48 s on 4 vCPUs (AMD EPYC)."]}}